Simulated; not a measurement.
{"formula": "Pu3Br7F", "space_group": "Cm", "property": "magnetic ordering temperature, exchange couplings and magnons", "method": {"name": "r²SCAN linear response, with a classical Monte Carlo", "program": "The DFT code and UppASD 6.0.2", "known_error": "Our tests had too few crystals with such spins to give its error, but a weak ferromagnet's temperature can be over ten times too high."}, "notes": ["These values belong to the calculated collinear order, which may well not be the real one, and another order would have others.", "The spins are turned slightly, with all the electrons free to relax, and the energy is mapped on E = −Σ J e·e over pairs of unit vectors, so a positive J favours parallel spins.", "The response is on a k-mesh of 147 points, with 232 empty bands and a smearing of 0.1 eV.", "The Curie–Weiss temperature is much rougher than an ordering temperature, and can have the wrong sign where couplings compete.", "An element's sites are numbered as they come in the structure.", "The remaining notes are on the crystal's structure and ground state.", "A partly filled 5f shell has several states in r²SCAN, and a calculation can end in one that is up to 0.1 eV per atom above the lowest, with another gap and another ranking of the magnetic orders. In our tests, r²SCAN's volumes for metals with moments on plutonium ran from 6% too small to 10% too large.", "The ground state's moments on plutonium are the spins alone, without the orbital moments that spin–orbit coupling brings. The real moments on plutonium, and their order, may be quite different, and in many such metals they vanish.", "Without a U, r²SCAN+rVV10 can turn an insulating oxide or halide with moments into a metal.", "r²SCAN+rVV10 can give a metal moments that are too large, or that the real one lacks, and can choose the wrong order."], "caution": "Some of these results are doubtful; see the notes after them.", "structure": {"cell": {"a": 12.538, "b": 8.308, "c": 9.51, "beta": 130.42}, "sites": [["Pu", "2a", 0, 0, 0], ["Pu", "4b", 0.246, 0.2411, 0.4804], ["Br", "2a", 0.2072, 0, 0.6606], ["Br", "2a", 0.7017, 0, 0.6556], ["Br", "2a", 0.7853, 0, 0.3156], ["Br", "4b", 0.0375, 0.2424, 0.8164], ["Br", "4b", 0.4494, 0.2495, 0.1623], ["F", "2a", 0.22, 0, 0.3156]], "relaxed_in": "r²SCAN+rVV10", "starting_structure": "a calculated one from the Alexandria database"}, "values": {"neel_temperature_K": null}, "ground_state": {"method": "r²SCAN+rVV10", "program": "dft", "energy_above_hull_meV_per_atom": 116, "magnetic_order": "antiferromagnetic", "kind_of_order_is_decided_in_this_method": false}, "notes_on_the_results": {"notes": ["Because of the f moments of Pu, none of the figures below is given as a value.", "An oxide or a halide without a gap is often a false metal, whose couplings can be far from the real crystal's.", "In this calculation it is a metal. Its spins are Pu1 5.34 and Pu2 5.32 μB, with what they induce around them. Spin–orbit coupling is left out, and the functional describes the f moments of Pu badly, so what follows may be far from the truth.", "The chief couplings in meV, each with the first atom's number of such neighbours and how their spins lie: Pu2–Pu2 +6.78 (1 at 4.01 Å, parallel), +4.83 (1 at 4.30 Å, parallel); Pu1–Pu2 +4.09 (2 at 4.02 Å, parallel), +7.17 (2 at 4.33 Å, parallel), +0.03 (2 at 7.56 Å, opposed).", "All of one atom's couplings add up to: Pu1 +22.9, Pu2 +23.2 meV. In such a sum each counts as positive where it favours this order. The model fades them out between 7 and 14 Å, and each sum is of the faded ones, though the chief couplings are given whole. In the model, parallel spins lie 0.25 meV per spin below this order, with the structure held.", "Cooled in UppASD, the model ends in another collinear order, 0.25 meV per spin below this order. That gain is 2.1% of the cooled state's energy. In that state the Pu2–Pu2 pairs at 7.52 Å that are opposed in this order have a mean cosine of +1.00, and the Pu1–Pu2 pairs at 7.56 Å that are opposed in this order have a mean cosine of +1.00.", "In a classical Monte Carlo (UppASD) the cooled state orders at 44 K, against 91 K in mean field. That state isn't the collinear order that was calculated. In one direction its order has next to no stiffness, since its layers or chains are hardly coupled or since couplings cancel, and a lone layer or chain of such spins never quite orders. So the Monte Carlo's figure is only an estimate: the temperature at which the order spreads across the finite sample that was simulated, or across one of its layers. Whether and where the real crystal orders would depend on its anisotropy and on quantum fluctuations, which are left out. The Curie–Weiss temperature is +91 K.", "The remaining notes are on the crystal's structure and ground state.", "The magnetic order is undecided, since the lowest states are too close to rank with confidence.", "The ground state's Fermi level lies less than 0.1 eV above a gap of about 0.4 eV, with 2 electrons between them for every 22 atoms. Spin–orbit coupling, which is left out, splits the 5f bands of plutonium, and DFT can miss strong correlation in them, so the real states at the Fermi level may be quite different."]}, "run_times": {"this_property": ["r²SCAN single point (22 atoms, 24 k-points, spin-polarised, light settings): 3.0 min on 16 vCPUs (Intel Xeon).", "r²SCAN single point with exchange couplings (22 atoms, 147 k-points, spin-polarised): 76 min on 32 vCPUs (Intel Xeon).", "UppASD, classical Heisenberg Monte Carlo temperature scan with the model's ground state (6 spins and 264 couplings per cell, supercells of some thousands of spins): 67 s on 16 vCPUs (AMD EPYC).", "Together these used 42 vCPU-hours."]}}